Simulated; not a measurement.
{"fragment": "Al(CH3)I2", "formula": "AlCH3I2", "face": "Mo(321)", "about": "Part of a network of reactions for the thermal atomic layer deposition of Mo on itself. The slab was cut from the crystal at rev-vdW-DF2's lattice (a = 3.149 Å), and is 8.2 Å thick, with its lowest 45% of atoms held. It has narrow (110) terraces, between close-packed steps. In rev-vdW-DF2's tests of this slab with Cl, CO and an adatom, a finer k-mesh than the energies' moved an energy of adsorption by up to 0.02 eV (0.9%), a wider cell (where the site was the same) by 0.010 eV (0.5%), and more held layers by 0.007 eV (0.4%), where the percentages are of those energies' mean size.", "method": "Plane-wave PAW DFT. rev-vdW-DF2 made the structures and vibrations, from starts that learned potentials proposed, and r²SCAN+rVV10, optB88-vdW and RPBE are single points on those structures. optB88-vdW is close kin to rev-vdW-DF2, so their agreement shows little, and RPBE has no dispersion, so it binds large fragments too weakly. A star marks what is adsorbed. Each fragment is alone in its cell on a clean face, where a film that grows is crowded and rough. Energies are electronic, with no zero-point energy unless they say so. The slab is Mo66, with its lowest 30 atoms held, in a cell of 1.11 nm² by 25 Å, with a dipole correction. Its k-mesh is 2×2 shifted for structures and 3×3 for energies, which are extrapolated from a Gaussian smearing of 0.2 eV. Each energy had a search for lower electronic states. rev-vdW-DF2's also tested for a magnet, and the other methods have spin only where it found one. Free molecules and solids were relaxed in rev-vdW-DF2 too, in cells and meshes of their own, and each method has one cutoff for them and the slab. Atoms count as bonded within 1.22 times the sum of their covalent radii plus 0.1 Å, and hollows of different stacking aren't told apart. Wavenumbers are with the slab held still, so by the reduced mass the stretch of a bond to one of its atoms is too low, by up to about half where that atom is much the lighter.", "search": "The learned potential PET-MAD relaxed 112 starts, which were made by docking it at random sites. It then tried 64 changes to the lowest. Another learned potential relaxed 144 more starts. DFT relaxed 1 of the proposed structures.", "known_errors": ["Against 9 binding energies of H, O and small molecules on Ru, Rh and Ir, derived from measurements, the mean absolute error was 0.33 eV (29% of the mean size) in rev-vdW-DF2, 0.49 (43%) in r²SCAN+rVV10, 0.33 (29%) in optB88-vdW and 0.29 (25%) in RPBE. In rev-vdW-DF2, all of them were too strong. RPBE's error is mostly that of NH₃ and two alkanes, which it binds too weakly or not at all. In rev-vdW-DF2, 7 differences between them of over 0.2 eV (0.61 on average) were 25% off, and 100% had the right sign. So rev-vdW-DF2 missed our pass mark (0.2 eV and 25%, with differences under 50% off and 85% right in sign). Trends between faces are barely tested. No measured case had a halogen, a precursor or a large ligand, or was on Mo or a compound.", "In all 26 whole reactions that were checked against tabulated enthalpies (of metal halides, carbonyls and RuO₄), all four methods put the way from the gaseous precursor to the film too far uphill, by a mean 1.6 to 1.9 eV a molecule (47% to 57% of the mean size). Their spread doesn't show this error, and how it's shared among the steps is unknown.", "A random 75 early fragments were searched again, about three times as hard and from another seed. In rev-vdW-DF2 that found a state over 0.1 eV lower (3% of a mean formation energy) in 6 of them, by at most 0.8 eV. The larger ones among them had had about 50 to 65 starts on PET-MAD, where later ones have 112."], "first_starts_that_became_something_else_on_PET-MAD": {"Al(CH3)* + 2 I*": 82, "Al(CH3)I* + I*": 24, "Al* + CH3* + 2 I*": 1, "AlI* + CH3* + I*": 1}, "outcome": "No minimum was found in which it stays whole. In rev-vdW-DF2 the lowest of its starts relaxed to Al(CH3)I* + I*.", "run_times": ["a search for a fragment's poses with the learned potential PET-MAD (73 atoms): 416 s on 16 vCPUs (AMD EPYC).", "relaxations with a learned potential, and not DFT (73 atoms): 29 s on one shared H100.", "rev-vdW-DF2 relaxation of a slab, 2 runs (66 to 73 atoms): 29 to 352 s each on 16 vCPUs (AMD EPYC, Intel Xeon).", "rev-vdW-DF2 single point on a slab, with a search for lower electronic states, 2 runs (66 atoms): 16 to 300 s each on 16 vCPUs (AMD EPYC).", "r²SCAN+rVV10 single point on a slab, with a search for lower electronic states (66 atoms): 117 s on 16 vCPUs (AMD EPYC).", "optB88-vdW single point on a slab, with a search for lower electronic states (66 atoms): 36 s on 16 vCPUs (AMD EPYC).", "RPBE single point on a slab, with a search for lower electronic states (66 atoms): 34 s on 16 vCPUs (AMD EPYC)."]}